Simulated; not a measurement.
{"formula": "SrInBi", "space_group": "Pnma", "property": "relaxed structure and formation energy", "method": {"name": "r²SCAN+rVV10", "program": "dft"}, "notes": ["A learned potential took the relaxation's first steps, and DFT finished it. No distortion of lower symmetry was looked for, except any that an order of spins or orbitals brings, so the crystal may be unstable against one.", "The values with spin–orbit coupling rest on a further run, with no atom moved. All the others leave it out.", "The hull is built from a list of measured and predicted phases of these elements, in the same method. Most of those were relaxed by a learned potential and then loosely by DFT, which in a few left the potential's cell as it was.", "Without spin–orbit coupling, which lowers free atoms of Tl, Pb, Bi and Po, the cohesive energy is too high.", "The formation energy is relative to fcc Sr (ferromagnetic in r²SCAN+rVV10, unlike the real metal; the moments lower that metal by about 8 meV per Sr atom), fcc In and rhombohedral Bi.", "Our list of phases has no other structure of this formula, so none was compared."], "caution": "Some of these results are doubtful; see the notes after them.", "structure": {"cell": {"a": 8.256, "b": 5.033, "c": 10.002}, "sites": [["Sr", "4c", 0.1431, 0.25, 0.1739], ["In", "4c", 0.4911, 0.25, 0.9328], ["Bi", "4c", 0.1426, 0.25, 0.835]], "relaxed_in": "r²SCAN+rVV10", "before_relaxation": {"source": "a calculated one from the Alexandria database", "space_group": "Pnma", "cell": {"a": 8.388, "b": 5.033, "c": 10.334}, "sites": [["Sr", "4c", 0.1477, 0.25, 0.169], ["In", "4c", 0.4886, 0.25, 0.9297], ["Bi", "4c", 0.1411, 0.25, 0.8339]]}}, "values": {"formation_energy_eV_per_atom": -0.718, "energy_above_hull_meV_per_atom": 15, "cohesive_energy_eV_per_atom": 3.1, "band_gap_eV": 0.0, "states_at_fermi_level_per_eV_per_atom": 0.16, "unenhanced_sommerfeld_coefficient_mJ_per_K2_per_mol_of_atoms": 0.37, "density_g_per_cm3": 6.57, "volume_Å3_per_atom": 34.64, "magnetic_order": "none", "formation_energy_with_spin_orbit_eV_per_atom": -0.713, "band_gap_with_spin_orbit_eV": 0.0, "states_at_fermi_level_with_spin_orbit_per_eV_per_atom": 0.15, "dimensions_of_bonding": 3, "is_polar": false, "nearest_neighbours_Å": {"In–In": 2.86, "In–Bi": 2.96, "Sr–Bi": 3.39}, "neighbours": {"Sr": "5 Bi (1 at 3.39, 2 at 3.45 and 2 at 3.47 Å) and 6 In at 3.75 to 4.13 Å", "In": "2 In at 2.86 Å, 2 Bi at 2.96 and 3.04 Å and 6 Sr at 3.75 to 4.13 Å", "Bi": "2 In at 2.96 and 3.04 Å (134° apart) and 5 Sr (1 at 3.39, 2 at 3.45 and 2 at 3.47 Å)"}, "lowest_mixture_of_other_formulas": [{"formula": "Sr5In2Bi6", "space_group": "Pbam", "share_of_atoms": 0.722, "formation_energy_eV_per_atom": -0.859, "structure_is_from": "the Materials Project"}, {"formula": "SrIn4", "space_group": "I4/mmm", "share_of_atoms": 0.278, "formation_energy_eV_per_atom": -0.404, "structure_is_from": "the Materials Project"}], "energy_above_that_mixture_meV_per_atom": 15}, "notes_on_the_results": {"notes": ["The states at the Fermi level are averaged over about 0.1 eV. Its bands overlap so little that this average may be what gives it most of them, so they and the Sommerfeld coefficient are only rough.", "The relaxed crystal is itself among the listed phases, one from Alexandria.", "No moments survive from a start with parallel spins.", "It has no gap, as the valence and conduction bands overlap, by at least 0.19 eV.", "With spin–orbit coupling it has no gap, as the valence and conduction bands overlap by at least 0.17 eV. Without it there is none, as they overlap by at least 0.19 eV. The two overlaps come from different k-points, so a change in them needn't all be the coupling's.", "Its bands, in r²SCAN+rVV10, touch or overlap only slightly, and that functional can close a real gap."], "on_the_method": {"known_error": "On compounds with a large volume per atom in our tests, it missed measured formation enthalpies by 0.06 eV per atom and volumes by 1.7% on average. Its competing phases and elements may have used any of our builds. Put on one zero, their energies agreed within 0.13 meV per atom in nine of ten, but about one magnetic run in fifty ended in another state."}}, "run_times": {"relaxation_and_ground_state": ["The learned potential PET-MAD, first guess at the structure, which DFT may not use (12 atoms): 18 s on 4 vCPUs (Intel Xeon).", "r²SCAN+rVV10 single point, 2 runs (12 atoms, spin-polarised): 8 s (90 k-points, light settings) and 10 s (24 k-points) on 16 vCPUs.", "r²SCAN+rVV10 single point, 2 runs (12 atoms): 24 s (224 k-points) and 24 s (90 k-points, light settings) on 4 vCPUs.", "r²SCAN+rVV10 relaxation, 2 runs (12 atoms): 19 s (96 k-points, 8 steps) and 21 s (224 k-points, 5 steps) on 16 vCPUs.", "r²SCAN+rVV10 single point with band energies (12 atoms, 108 k-points, bands at 129 k-points): 53 s on 16 vCPUs (AMD EPYC).", "r²SCAN+rVV10 single point with band energies, 2 runs (12 atoms, 108 k-points): 21 s (bands at 10 k-points) and 47 s (bands at 29 k-points) on 4 vCPUs (Intel Xeon).", "r²SCAN+rVV10 single point with density of states (12 atoms, 54 k-points, 432-point k-mesh for the density of states): 18 s on 16 vCPUs (AMD EPYC).", "r²SCAN+rVV10+SOC single point with density of states (12 atoms, 54 k-points, 432-point k-mesh for the density of states): 27 s on 16 vCPUs (Intel Xeon 6975P-C).", "r²SCAN+rVV10+SOC single point with band energies (12 atoms, 54 k-points, bands at 15 k-points): 20 s on 16 vCPUs (AMD EPYC).", "Together these used 56 vCPU-minutes."]}}